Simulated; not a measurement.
{"formula": "Sr2MgZn2", "space_group": "C2/c", "property": "electric field gradients and quadrupole couplings", "method": {"name": "r²SCAN", "program": "dft", "known_error": "In our tests on 74 crystals, 83 quadrupole couplings of various elements lay typically 10% from the measured ones, and within 25% four times in five, though small ones can be far off."}, "notes": ["The gradients are for atoms at rest. Vzz is the tensor's principal value of largest size. A coupling is the size of eQVzz/h, for the isotope's tabulated quadrupole moment Q (Stone, IAEA, INDC(NDS)-0833, 2021)."], "caution": "Some of these results are doubtful; see the notes after them.", "structure": {"cell": {"a": 10.829, "b": 6.281, "c": 8.786, "beta": 103.61}, "sites": [["Sr", "8f", 0.1462, 0.1488, 0.145], ["Mg", "4e", 0, 0.6245, 0.25], ["Zn", "8f", 0.1462, 0.3486, 0.5002]], "relaxed_in": "r²SCAN", "starting_structure": "a calculated one from the Alexandria database"}, "values": {"sites": {"Sr": {"Vzz_1e21_V_per_m2": 3.71, "asymmetry": 0.65, "isotope": "87Sr", "quadrupole_coupling_size_MHz": 27.4, "highest_NQR_line_MHz": 4.4}, "Mg": {"Vzz_1e21_V_per_m2": 0.47, "asymmetry": 0.99, "isotope": "25Mg", "quadrupole_coupling_size_MHz": 2.28, "highest_NQR_line_MHz": 0.604}, "Zn": {"Vzz_1e21_V_per_m2": 2.07, "asymmetry": 0.56, "Vzz_axis": "at 88° to its shortest bond (to Zn)", "isotope": "67Zn", "quadrupole_coupling_size_MHz": 6.11, "highest_NQR_line_MHz": 1.74}}}, "ground_state": {"method": "r²SCAN", "program": "dft", "energy_above_hull_meV_per_atom": 9, "magnetic_order": "none"}, "notes_on_the_results": {"notes": ["At Sr and Mg, a coarser mesh of k-points may change the gradient by up to a quarter, or by 0.04 × 10²¹ V/m² where it is small.", "Where the asymmetry is near 1, Vzz's sign and axis say little."]}, "run_times": {"this_property": ["r²SCAN single point with electric field gradients, 2 runs (10 atoms): 20 s (700 k-points) and 37 s (1,521 k-points) on 16 vCPUs (AMD EPYC)."]}}